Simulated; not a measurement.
{"formula": "LaNbAsO", "space_group": "P4/nmm", "property": "orbital make-up of the electronic states", "method": {"name": "r²SCAN, with Löwdin's projections of the states", "program": "our DFT code", "known_error": "In our tests on 61 crystals, our DFT code and VASP agreed within 0.05 eV on a centre and 1 point on a share nine times in ten, but another choice of orbitals often changes a share by 10 to 60% of itself, and typically moves a centre by 0.1 eV, or by 0.3 for an early metal's d and 0.7 for a metal's p."}, "notes": ["Our DFT code projects the states on free atoms' orbitals, made orthogonal by Löwdin's method, and our own script averages over energy, so counts and shares are approximate.", "A shell's centre is the mean energy of the middle 80% of its filled states, over all its element's atoms, and its marks are the means around their 10% and 90% points. Its count includes its share of the bonds, so a formally empty shell has one too.", "What a shell has below the lowest energy that is counted, as in the 2s bands of N, O and F, is left out, so its count can be short.", "Energies are from the Fermi level, and states are counted down to −12 eV, or −17 for As 4s. A shell may have gaps between its marks, so its centre is a mean and needn't be a level. Weight in a distant band can pull a mark far out, and the centre too.", "Densities of states are of both spins, and are converged to about 5%, except beside narrow peaks and in dips. Those at the Fermi level are averaged over about 0.1 eV, so beside a steep edge they take in its tail.", "The rest of the states lies in shells that aren't named, such as most elements' outer s, or in no orbital, as between the atoms. Most metals' empty p shells aren't projected on, so their neighbours' counts and shares take in part of that weight.", "The d shell of La is wide enough to take in part of the neighbours' states, so its weight in the filled states and at the Fermi level can be too high.", "The f shell of La is empty in the free atom, so its count is mixed in from other states, and its weight in the filled states and at the Fermi level depends much on the projection."], "caution": "The crystal's structure or ground state is in some doubt; see the notes after the results.", "structure": {"origin_choice": 2, "cell": {"a": 4.059, "c": 9.536}, "sites": [["La", "2c", 0.25, 0.25, 0.371], ["Nb", "2a", 0.75, 0.25, 0], ["As", "2c", 0.25, 0.25, 0.8172], ["O", "2b", 0.75, 0.25, 0.5]], "relaxed_in": "r²SCAN", "starting_structure": "a calculated one from the Open Quantum Materials Database"}, "values": {"filled_shells": {"La 5d": {"electrons_per_atom": 1.4, "centre_eV": -3.78, "lower_mark_eV": -5.9, "upper_mark_eV": -1.5}, "La 4f": {"electrons_per_atom": 0.2, "centre_eV": -2.95, "lower_mark_eV": -4.2, "upper_mark_eV": -0.8}, "Nb 4d": {"electrons_per_atom": 4.2, "centre_eV": -1.87, "lower_mark_eV": -5.2, "upper_mark_eV": -0.3}, "As 4s": {"electrons_per_atom": 1.6, "centre_eV": -10.83, "lower_mark_eV": -11.2, "upper_mark_eV": -8.2}, "As 4p": {"electrons_per_atom": 3.7, "centre_eV": -2.84, "lower_mark_eV": -4.3, "upper_mark_eV": -1.2}, "O 2p": {"electrons_per_atom": 4.7, "centre_eV": -3.6, "lower_mark_eV": -4.4, "upper_mark_eV": -2.6}}, "states_at_the_fermi_level_per_eV_per_atom": 0.32, "mean_states_per_eV_per_atom_in_ranges_from_the_fermi_level": {"−1.5 to 0 eV": 0.48, "−0.3 to 0 eV": 0.56, "0 to 0.3 eV": 0.31, "0 to 1.5 eV": 0.18}, "shares_at_the_fermi_level_percent": {"Nb 4d": 69, "As 4p": 17, "La 5d": 5, "O 2p": 2, "La 4f": 2, "As 4s": 1, "the rest": 3}, "states_at_the_fermi_level_per_eV_per_atom_of_its_element": {"La 5d": 0.063, "La 4f": 0.024, "Nb 4d": 0.88, "As 4s": 0.014, "As 4p": 0.22, "O 2p": 0.027}}, "ground_state": {"method": "r²SCAN", "program": "our DFT code", "energy_above_hull_meV_per_atom": 2, "magnetic_order": "antiferromagnetic", "kind_of_order_is_decided_in_this_method": false}, "notes_on_the_results": {"notes": ["Within 1.5 eV of the Fermi level the density of states, per eV and atom and averaged over about 0.1 eV, is highest (0.63) at −0.20 eV. It stays above half of that from −1.23 to +0.18 eV. Within 1.5 eV of the Fermi level it is lowest (0.079) at +0.60 eV.", "The remaining notes are on the crystal's structure and ground state.", "The magnetic order is undecided, since the lowest states are too close to rank with confidence. DFT often gives a metal weak moments that the real one lacks, so this one's may not be real."]}, "run_times": {"this_property": ["Our DFT code, r²SCAN single point with density of states (16 atoms, 243 k-points, 1,024-point k-mesh for the density of states, spin-polarised): 55 s on 16 vCPUs (AMD EPYC)."]}}